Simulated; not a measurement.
{"formula": "Cs2CdP2O7", "space_group": "Pnma", "property": "elastic stiffness", "method": {"name": "r²SCAN, from the stresses under small strains with the atoms relaxed, at 0 K", "program": "dft", "known_error": "In our tests of r²SCAN on semiconductors and insulators without moments, the bulk modulus was typically 6% from the measured one (167 crystals), and the shear modulus 4%, mostly too high (57)."}, "notes": ["The remaining notes are on the crystal's structure and ground state.", "The gap in r²SCAN is typically 20 to 30% too narrow, by our tests."], "caution": "Some of these results are doubtful; see the notes after them.", "structure": {"cell": {"a": 16.369, "b": 5.532, "c": 10.029}, "sites": [["Cs", "4c", 0.0777, 0.25, 0.1468], ["Cs", "4c", 0.3926, 0.25, 0.0331], ["Cd", "4c", 0.3094, 0.25, 0.3911], ["P", "4c", 0.0893, 0.25, 0.7659], ["P", "4c", 0.2679, 0.25, 0.7331], ["O", "4c", 0.024, 0.25, 0.6604], ["O", "4c", 0.1748, 0.25, 0.6775], ["O", "4c", 0.3204, 0.25, 0.6082], ["O", "8d", 0.0916, 0.021, 0.8502], ["O", "8d", 0.2196, 0.5219, 0.3157]], "relaxed_in": "r²SCAN", "starting_structure": "a calculated one from the Materials Project"}, "values": {"bulk_modulus_GPa": null, "shear_modulus_GPa": null, "young_modulus_GPa": null, "poisson_ratio": null, "elastically_stable": null, "elastic_constants_GPa": null, "density_g_per_cm3": 4.04}, "ground_state": {"method": "r²SCAN", "program": "dft", "energy_above_hull_meV_per_atom": 0, "magnetic_order": "none"}, "notes_on_the_results": {"notes": ["A strain of about 1% moves atoms by up to 0.19 Å, too far for the stresses to be taken as linear in it, so there are no reliable elastic constants. The crystal is very soft along that motion, or unstable. Atoms of the site O4, counting that element's sites in the structure's order, move furthest, one of them roughly along [011], under the strain ε₃ = +1%, ε₆ = −1.5% (x along a and y in the plane of a and b).", "A linear fit to the stresses all the same gives, in GPa, C₁₁ = 41.7, C₁₂ = 19.7, C₁₃ = 17.0, C₂₂ = 93.7, C₂₃ = 29.0, C₃₃ = 44.9, C₄₄ = 10.3, C₅₅ = 10.6, C₆₆ = 0.4 (atoms relaxed under strains of about 1%, x along a and y in the plane of a and b). Hill's mean of those gives a bulk modulus of 32.1 GPa and a shear modulus of 6.9 GPa. These numbers may be far off, and don't count as results."]}, "run_times": {"this_property": ["r²SCAN relaxation in a fixed cell for the elastic constants, 6 runs (48 atoms, 30 k-points): from 58 s (8 steps) to 99 s (10 steps) on 16 vCPUs, summing to 7.2 min."]}}